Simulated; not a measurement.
{"material": "amorphous Si₀.₆Ge₀.₄O₂ on monolayer MoS₂", "family": "amorphous insulators on monolayer channels", "design": {"channel": "MoS2", "host": "Si", "guest": "Ge", "share": 0.4, "nitrogen": 0}, "what": "one cell of amorphous Si₀.₆Ge₀.₄O₂", "formula": "Ge15O76Si23", "method": "Quenched from the melt with the learned potential PET-MAD, which also gave the vibrations, and relaxed with its cell in r²SCAN (our DFT code). The gap with vibrations is from one snapshot, so its difference from the gap at rest is noisy. A gap is at Γ. It passes over one filled level for every 20 anions, and up to as many empty ones that are spread over fewer than ten atoms. The optical permittivity is from r²SCAN in VASP.", "check_against_measurements": {"summary": "This method failed its check, against 20 barriers for holes by photoemission on MoS₂ and WS₂ of one or more layers. A change of insulator was 1.31 eV off (root mean square), where 0.5 was allowed and predicting no change gives 1.28. The values were 1.0 eV off, and the worst, one each of TiO₂ and ZnO, 2.5 eV. Three changes of channel on silica were 0.95 eV off, against 0.57. Six conduction edges by internal photoemission were from 0.4 eV too low to 1.4 eV too high. These figures are from before hydrogen was tethered to the anions in the melt. The channel's gap, which the barrier for electrons subtracts, is unchecked, as are the density, the permittivity and the bonds.", "properties": {}}, "caveats": ["By our own rule, a cell is partly crystallised if its cations' strongest Bragg peak is over half a perfect crystal's. Glassy ones have 0.15 to 0.4 of it, and some lie between.", "The hybrid's gaps of these glasses can miss those of real films by about 2 eV either way. Silica's is 9.9 eV against a measured 8.9 (Afanas'ev and Stesmans, 2000)."], "quench_ps": 13.8, "partly_crystallised": false, "density_g_cm3": 2.783, "optical_permittivity_zz": 2.299, "gap_ev": {"r2scan": 5.305, "hse06": 6.525, "dielectric_dependent_pbe0": 9.328, "dielectric_dependent_pbe0_with_vibrations": 8.92}, "cations": {"Ge": {"anions_around": 4.133, "median_bond_angstrom": 1.745}, "Si": {"anions_around": 4.0, "median_bond_angstrom": 1.62}}, "largest_force_left_ev_angstrom": 0.036, "structure_from_learned_potential": {"lattice_angstrom": [[12.048, 0.0, 0.0], [0.0, 12.048, 0.0], [0.0, 0.0, 12.048]], "sites_fractional": [["Si", 0.607, 0.3933, 0.509], ["Ge", 0.421, 0.9502, 0.0808], ["Ge", 0.116, 0.3208, 0.0101], ["Ge", 0.1346, 0.3203, 0.3855], ["Si", 0.8212, 0.1249, 0.0465], ["O", 0.0348, 0.0361, 0.1877], ["O", 0.0478, 0.4309, 0.3525], ["O", 0.2652, 0.8305, 0.4815], ["Si", 0.8958, 0.8403, 0.7079], ["O", 0.3499, 0.844, 0.151], ["O", 0.9904, 0.6045, 0.2175], ["O", 0.4968, 0.9706, 0.4063], ["Ge", 0.5234, 0.6419, 0.4503], ["O", 0.8428, 0.73, 0.5303], ["O", 0.4659, 0.0498, 0.1716], ["O", 0.4439, 0.4831, 0.0722], ["O", 0.7359, 0.7466, 0.3327], ["O", 0.0101, 0.7309, 0.3888], ["O", 0.5948, 0.7465, 0.5263], ["Ge", 0.2507, 0.9462, 0.9026], ["O", 0.1281, 0.0042, 0.5941], ["Si", 0.935, 0.6501, 0.4702], ["Ge", 0.2362, 0.7709, 0.0986], ["Ge", 0.5535, 0.0193, 0.282], ["O", 0.6363, 0.7192, 0.1258], ["O", 0.2446, 0.4256, 0.701], ["O", 0.4872, 0.6806, 0.964], ["O", 0.9063, 0.9368, 0.8002], ["O", 0.1973, 0.4005, 0.9198], ["Ge", 0.0783, 0.642, 0.678], ["O", 0.9308, 0.1056, 0.515], ["Si", 0.4843, 0.3551, 0.0805], ["Si", 0.685, 0.2538, 0.7086], ["O", 0.8737, 0.1145, 0.9226], ["O", 0.1563, 0.2335, 0.736], ["O", 0.6066, 0.5266, 0.4842], ["O", 0.5518, 0.836, 0.7613], ["Si", 0.6743, 0.8477, 0.8096], ["O", 0.4473, 0.9674, 0.6227], ["Si", 0.022, 0.7314, 0.2515], ["O", 0.3809, 0.6373, 0.4776], ["Si", 0.9233, 0.9619, 0.2026], ["O", 0.3776, 0.2761, 0.0941], ["Si", 0.4671, 0.2463, 0.615], ["Si", 0.2235, 0.3047, 0.6462], ["O", 0.8879, 0.216, 0.119], ["O", 0.3408, 0.8956, 0.8028], ["O", 0.7654, 0.1419, 0.6994], ["O", 0.9439, 0.8287, 0.1963], ["Si", 0.2206, 0.4853, 0.8197], ["Si", 0.1216, 0.0864, 0.2792], ["O", 0.53, 0.6881, 0.312], ["O", 0.9986, 0.587, 0.5706], ["O", 0.6965, 0.3401, 0.6014], ["O", 0.2717, 0.6354, 0.0652], ["O", 0.8653, 0.4228, 0.2245], ["Si", 0.0038, 0.045, 0.6139], ["O", 0.8324, 0.0067, 0.1125], ["O", 0.1663, 0.2849, 0.1373], ["O", 0.5017, 0.1531, 0.5242], ["O", 0.7594, 0.3874, 0.0203], ["O", 0.7177, 0.3047, 0.8282], ["O", 0.3912, 0.7581, 0.6496], ["O", 0.3321, 0.5524, 0.8565], ["O", 0.9912, 0.1134, 0.7281], ["O", 0.1126, 0.5669, 0.7954], ["O", 0.6325, 0.1403, 0.2935], ["O", 0.0731, 0.1936, 0.3464], ["Ge", 0.7217, 0.7858, 0.4725], ["Si", 0.559, 0.2584, 0.294], ["Si", 0.4333, 0.8678, 0.7113], ["O", 0.871, 0.9831, 0.3261], ["O", 0.7662, 0.8038, 0.7172], ["O", 0.0731, 0.2039, 0.9315], ["O", 0.431, 0.2233, 0.3048], ["O", 0.156, 0.3145, 0.5307], ["O", 0.5512, 0.3277, 0.9667], ["Ge", 0.8789, 0.3597, 0.0962], ["Si", 0.0964, 0.1461, 0.8149], ["Si", 0.6808, 0.2975, 0.9579], ["Si", 0.3075, 0.7236, 0.5529], ["O", 0.1224, 0.9789, 0.3653], ["O", 0.5325, 0.8867, 0.014], ["O", 0.6833, 0.769, 0.9182], ["O", 0.3333, 0.0237, 0.9922], ["O", 0.6185, 0.3294, 0.3926], ["O", 0.8782, 0.5552, 0.3957], ["O", 0.6983, 0.1748, 0.0172], ["O", 0.927, 0.925, 0.5959], ["O", 0.4867, 0.3685, 0.564], ["O", 0.6925, 0.978, 0.8383], ["Si", 0.5834, 0.7617, 0.0089], ["Ge", 0.2081, 0.9623, 0.4784], ["Ge", 0.3028, 0.246, 0.2166], ["Si", 0.4404, 0.0361, 0.5079], ["O", 0.2456, 0.1096, 0.2355], ["O", 0.3386, 0.236, 0.6425], ["O", 0.146, 0.7603, 0.2105], ["O", 0.7277, 0.9327, 0.4944], ["O", 0.1854, 0.8393, 0.9781], ["O", 0.1552, 0.0273, 0.8342], ["O", 0.2609, 0.3415, 0.3227], ["Ge", 0.8134, 0.053, 0.8084], ["Ge", 0.384, 0.5833, 0.9888], ["O", 0.9958, 0.7544, 0.7228], ["O", 0.9967, 0.4043, 0.0266], ["Ge", 0.8536, 0.9941, 0.4649], ["O", 0.5712, 0.3353, 0.1828], ["Si", 0.9487, 0.4993, 0.2942], ["Si", 0.6268, 0.7623, 0.2522], ["O", 0.3115, 0.0605, 0.4781], ["O", 0.2, 0.669, 0.6078], ["O", 0.5529, 0.2242, 0.7166], ["O", 0.6167, 0.8959, 0.2418]]}, "structure_after_r2scan": {"lattice_angstrom": [[12.183, 0.482, -0.228], [0.482, 12.021, 0.395], [-0.228, 0.395, 12.06]], "sites_fractional": [["Si", 0.5912, 0.3761, 0.5116], ["Ge", 0.4266, 0.9501, 0.0702], ["Ge", 0.1102, 0.3123, 0.9915], ["Ge", 0.1536, 0.3196, 0.3712], ["Si", 0.8213, 0.1417, 0.0612], ["O", 0.029, 0.0524, 0.197], ["O", 0.0613, 0.4292, 0.322], ["O", 0.2682, 0.839, 0.5151], ["Si", 0.904, 0.8462, 0.7227], ["O", 0.3564, 0.845, 0.1397], ["O", 0.0019, 0.6219, 0.2031], ["O", 0.4729, 0.9726, 0.4085], ["Ge", 0.5258, 0.6389, 0.4602], ["O", 0.857, 0.7326, 0.5157], ["O", 0.4652, 0.0531, 0.1515], ["O", 0.4268, 0.4852, 0.0899], ["O", 0.7272, 0.7376, 0.3286], ["O", 0.0281, 0.7305, 0.3794], ["O", 0.6112, 0.7282, 0.5304], ["Ge", 0.2574, 0.959, 0.8893], ["O", 0.0986, 0.0115, 0.5799], ["Si", 0.9531, 0.654, 0.4589], ["Ge", 0.2386, 0.7873, 0.0896], ["Ge", 0.5283, 0.0226, 0.2842], ["O", 0.6216, 0.7076, 0.1349], ["O", 0.25, 0.427, 0.6994], ["O", 0.4877, 0.6698, 0.9599], ["O", 0.9226, 0.9353, 0.8146], ["O", 0.2047, 0.3812, 0.9136], ["Ge", 0.0903, 0.6439, 0.6777], ["O", 0.8897, 0.1147, 0.5092], ["Si", 0.4772, 0.3571, 0.085], ["Si", 0.6751, 0.2431, 0.7212], ["O", 0.875, 0.1053, 0.946], ["O", 0.1297, 0.2566, 0.7049], ["O", 0.5981, 0.5083, 0.4851], ["O", 0.5677, 0.8464, 0.7654], ["Si", 0.6864, 0.837, 0.8269], ["O", 0.4345, 0.9593, 0.626], ["Si", 0.0373, 0.7406, 0.2431], ["O", 0.3883, 0.6431, 0.4955], ["Si", 0.9288, 0.9731, 0.2192], ["O", 0.3789, 0.2751, 0.0864], ["Si", 0.4583, 0.235, 0.6248], ["Si", 0.2248, 0.3146, 0.6394], ["O", 0.889, 0.2352, 0.1179], ["O", 0.3487, 0.8802, 0.8121], ["O", 0.7598, 0.13, 0.7284], ["O", 0.9559, 0.8453, 0.189], ["Si", 0.2271, 0.4761, 0.8198], ["Si", 0.1294, 0.0862, 0.2783], ["O", 0.5214, 0.6851, 0.3205], ["O", 0.0241, 0.592, 0.5648], ["O", 0.6845, 0.319, 0.6049], ["O", 0.2661, 0.6563, 0.0402], ["O", 0.8736, 0.4545, 0.199], ["Si", 0.9774, 0.0569, 0.6082], ["O", 0.8237, 0.0317, 0.1458], ["O", 0.1637, 0.2655, 0.1201], ["O", 0.4868, 0.1454, 0.5333], ["O", 0.753, 0.408, 0.0073], ["O", 0.7, 0.3133, 0.8272], ["O", 0.4137, 0.7451, 0.6703], ["O", 0.3339, 0.538, 0.861], ["O", 0.9812, 0.1239, 0.7185], ["O", 0.1141, 0.5596, 0.7986], ["O", 0.6321, 0.1173, 0.3052], ["O", 0.0945, 0.1925, 0.3522], ["Ge", 0.7241, 0.7778, 0.4646], ["Si", 0.5566, 0.2394, 0.3004], ["Si", 0.4417, 0.8601, 0.7218], ["O", 0.8956, 0.96, 0.3491], ["O", 0.7831, 0.8024, 0.7389], ["O", 0.0679, 0.2061, 0.9082], ["O", 0.4362, 0.1885, 0.2978], ["O", 0.1849, 0.3387, 0.5109], ["O", 0.5448, 0.3539, 0.9712], ["Ge", 0.879, 0.3791, 0.0812], ["Si", 0.0913, 0.1603, 0.789], ["Si", 0.6734, 0.3193, 0.9572], ["Si", 0.3208, 0.7231, 0.578], ["O", 0.1372, 0.9715, 0.3604], ["O", 0.53, 0.8768, 0.0025], ["O", 0.6837, 0.7432, 0.929], ["O", 0.3392, 0.0329, 0.9738], ["O", 0.6004, 0.3098, 0.4002], ["O", 0.9024, 0.5623, 0.3843], ["O", 0.6989, 0.1965, 0.0238], ["O", 0.9071, 0.9369, 0.608], ["O", 0.4733, 0.3575, 0.5658], ["O", 0.7103, 0.9564, 0.8743], ["Si", 0.5787, 0.7466, 0.0091], ["Ge", 0.2004, 0.9694, 0.4895], ["Ge", 0.302, 0.23, 0.1989], ["Si", 0.4237, 0.036, 0.5116], ["O", 0.2511, 0.0965, 0.2305], ["O", 0.3343, 0.229, 0.6614], ["O", 0.1588, 0.7652, 0.204], ["O", 0.714, 0.9257, 0.4816], ["O", 0.1799, 0.8734, 0.9746], ["O", 0.1744, 0.0483, 0.7993], ["O", 0.2711, 0.3302, 0.2977], ["Ge", 0.8166, 0.0388, 0.8399], ["Ge", 0.3802, 0.5863, 0.9866], ["O", 0.0083, 0.7593, 0.7179], ["O", 0.9923, 0.4058, 0.0028], ["Ge", 0.8324, 0.9937, 0.4666], ["O", 0.564, 0.3223, 0.1895], ["Si", 0.9605, 0.5141, 0.2747], ["Si", 0.6104, 0.7567, 0.2553], ["O", 0.2926, 0.0716, 0.4903], ["O", 0.2202, 0.6674, 0.6348], ["O", 0.5486, 0.2088, 0.7267], ["O", 0.5845, 0.8895, 0.247]]}, "run_times": ["r²SCAN and HSE06 on the channel in our DFT code, 2 runs (3 to 12 atoms): 8 to 30 s each on 16 vCPUs (AMD EPYC, Intel Xeon).", "melt, quench and vibrations of the glass with PET-MAD, 6 runs (114 atoms): 1,279 to 2,424 s each on 4 vCPUs (AMD EPYC, Intel Xeon).", "r²SCAN relaxation of the glass in our DFT code, 6 runs (114 atoms): 92 to 279 s each on 16 vCPUs (AMD EPYC, Intel Xeon).", "levels of the glass in our DFT code, once with HSE06 and twice with dielectric-dependent PBE0, 6 runs (114 atoms): 265 to 495 s each on 16 vCPUs (AMD EPYC, Intel Xeon).", "melt and quench of the film with PET-MAD, 16 runs (138 atoms): 881 to 2,428 s each on 4 vCPUs (AMD EPYC, Intel Xeon).", "relaxation of the sheet on the film with PET-MAD and D3, 16 runs (174 atoms): 375 to 649 s each on 4 vCPUs (AMD EPYC, Intel Xeon).", "r²SCAN+rVV10 relaxation of the stack in our DFT code, 16 runs (174 atoms): 62 to 186 s each on 16 vCPUs (AMD EPYC, Intel Xeon)."]}